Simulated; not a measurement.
{"formula": "Na3Hg2F8", "space_group": "C2/m", "property": "plasma frequency and Fermi velocity", "method": {"name": "r²SCAN", "program": "The DFT code and BoltzTraP2 26.3.1", "known_error": "In our tests on 28 metals, its plasma frequencies missed the measured ones by 13% in the median and were mostly too high, most of all in the magnets Fe and FeSn, at 1.7 and 2.6 times the measured."}, "notes": ["BoltzTraP2 interpolated the bands from 2290 irreducible k-points. The sums over the Fermi surface are at 300 K, without spin–orbit coupling. The plasma frequency is Drude's, unscreened. All electrons are taken to have one mean free path λ, which isn't calculated. Correlations that make electrons heavier are left out.", "These are the figures of the magnetic order that is given, and can change much with that order.", "The remaining notes are on the crystal's structure and ground state.", "Without a U, r²SCAN can turn an insulating oxide or halide with moments into a metal.", "r²SCAN can give a metal moments that are too large, or that the real one lacks, and can choose the wrong order."], "caution": "The crystal's structure or ground state is in some doubt; see the notes after the results.", "values": {"plasma_frequency_eV": 0.97, "rms_fermi_velocity_1e5_m_per_s": 1.11, "resistivity_times_mean_free_path_1e-16_ohm_m2": 61.8, "lowest_plasma_frequency_eV": 0.3, "highest_plasma_frequency_eV": 1.39, "resistivity_times_mean_free_path_along_best_axis_1e-16_ohm_m2": 31.5, "resistivity_times_mean_free_path_along_worst_axis_1e-16_ohm_m2": 498, "spin_polarisation_of_current_percent": -100}, "structure": {"cell": {"a": 9.714, "b": 7.101, "c": 5.413, "beta": 94.02}, "sites": [["Na", "2a", 0, 0, 0], ["Na", "4h", 0, 0.2426, 0.5], ["Hg", "4i", 0.3072, 0, 0.9383], ["F", "4i", 0.1283, 0, 0.6791], ["F", "4i", 0.4525, 0, 0.2542], ["F", "8j", 0.1511, 0.2064, 0.1716]], "relaxed_in": "r²SCAN", "starting_structure": "a calculated one from the Alexandria database"}, "ground_state": {"method": "r²SCAN", "program": "dft", "energy_above_hull_meV_per_atom": 50, "magnetic_order": "ferromagnetic", "kind_of_order_is_decided_in_this_method": false}, "notes_on_the_results": {"notes": ["The plasma frequency is 1.39 eV at 21° from [101], 0.90 along b and 0.30 at 11° from [10−1], with a root mean square of 0.97.", "The resistivity times λ is 31.5 × 10⁻¹⁶ Ω m² at 21° from [101], 67.8 along b and 498 at 11° from [10−1], with a harmonic mean of 61.8.", "The mean plasma frequency is 0.00 eV for the majority spin and 0.97 eV for the minority spin, which add in squares. In these sums the two spins have 0.00 and 0.42 states per eV and atom. With one relaxation time, the current's spin polarisation is 100%, in favour of the minority spin.", "The remaining notes are on the crystal's structure and ground state.", "The magnetic order is undecided, since the lowest states are too close to rank with confidence."]}, "run_times": {"this_property": ["r²SCAN single point with band energies, 11 runs (13 atoms, 480 k-points, spin-polarised): from 38 s (bands at 445 k-points) to 80 s (bands at 320 k-points) on 16 vCPUs (Intel Xeon), summing to 9.1 min.", "BoltzTraP2, band interpolation and Boltzmann transport, 4 runs (13 atoms, 4 bands): from 2 s (117 irreducible k-points) to 23 s (2,290 irreducible k-points) on 4 vCPUs (AMD EPYC), summing to 32 s.", "Together these used 2.4 vCPU-hours."]}}